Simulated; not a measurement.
{"formula": "PbMo3O6(PO4)2", "space_group": "P2_1/m", "property": "electric field gradients and quadrupole couplings", "method": {"name": "r²SCAN+U (U = 2.7 eV on Mo)", "program": "dft", "known_error": "In our tests on 74 crystals, none a known magnet or with a U, 83 quadrupole couplings lay typically 10% from the measured ones, but small ones can be far off, and in four salts with nearly degenerate d orbitals Fe's Mössbauer splittings were mostly 1.6 to 3 times too large."}, "notes": ["The gradients are for atoms at rest. Vzz is the tensor's principal value of largest size. A coupling is the size of eQVzz/h, for the isotope's tabulated quadrupole moment Q (Stone, IAEA, INDC(NDS)-0833, 2021). A site's number counts its element's sites in the structure's order.", "Spin–orbit coupling is left out, which can move the gradients at and beside Pb. In our tests it moved some heavy elements' by next to nothing, and Bi's in Bi₂Se₃ by over half.", "We haven't compared a gradient at Pb with measurement, so the known error doesn't cover it.", "The gradients are those of the magnetic state, whose order, uneven filling of the orbitals or slight distortion can give a site a gradient or an asymmetry that the structure's symmetry forbids. Where it makes a site's atoms differ, the largest is given. An NQR line leaves out the hyperfine field of that order, which would split it.", "The remaining notes are on the crystal's structure and ground state.", "The gap in r²SCAN+U may be too narrow, but a U on Mo or W can also open a gap in a crystal that is really a metal.", "r²SCAN+U can choose the wrong magnetic order, or give one to a crystal that really has none.", "A U can give moments to a compound with one d electron that really has none, as it does the metal SrVO₃, and VO₂, whose ions really pair."], "caution": "Some of these results are doubtful; see the notes after them.", "values": {"sites": {"Pb": {"Vzz_1e21_V_per_m2": -5.44, "asymmetry": 0.39}, "Mo1": {"Vzz_1e21_V_per_m2": 14.5, "asymmetry": 0.61, "isotope": "95Mo", "quadrupole_coupling_size_MHz": 7.69, "highest_NQR_line_MHz": 2.17}, "Mo2": {"Vzz_1e21_V_per_m2": 16.6, "asymmetry": 0.45, "isotope": "95Mo", "quadrupole_coupling_size_MHz": 8.81, "highest_NQR_line_MHz": 2.55}, "Mo3": {"Vzz_1e21_V_per_m2": 13.8, "asymmetry": 0.98, "isotope": "95Mo", "quadrupole_coupling_size_MHz": 7.33, "highest_NQR_line_MHz": 1.94}, "P1": {"Vzz_1e21_V_per_m2": 0.63, "asymmetry": 0.67}, "P2": {"Vzz_1e21_V_per_m2": -1.06, "asymmetry": 0.56}, "O1": {"Vzz_1e21_V_per_m2": 10.3, "asymmetry": 0.11, "Vzz_axis": "towards a neighbouring P", "isotope": "17O", "quadrupole_coupling_size_MHz": 6.4, "highest_NQR_line_MHz": 1.91}, "O2": {"Vzz_1e21_V_per_m2": 10.3, "asymmetry": 0.12, "Vzz_axis": "at 12° to its shortest bond (to P)", "isotope": "17O", "quadrupole_coupling_size_MHz": 6.37, "highest_NQR_line_MHz": 1.91}, "O3": {"Vzz_1e21_V_per_m2": 11.3, "asymmetry": 0.01, "Vzz_axis": "towards a neighbouring P", "isotope": "17O", "quadrupole_coupling_size_MHz": 7.02, "highest_NQR_line_MHz": 2.11}, "O4": {"Vzz_1e21_V_per_m2": 8.92, "asymmetry": 0.53, "Vzz_axis": "towards a neighbouring P", "isotope": "17O", "quadrupole_coupling_size_MHz": 5.52, "highest_NQR_line_MHz": 1.58}, "O5": {"Vzz_1e21_V_per_m2": 5.84, "asymmetry": 0.76, "Vzz_axis": "towards a neighbouring Mo", "isotope": "17O", "quadrupole_coupling_size_MHz": 3.61, "highest_NQR_line_MHz": 0.994}, "O6": {"Vzz_1e21_V_per_m2": -4.92, "asymmetry": 0.76, "Vzz_axis": "along b", "isotope": "17O", "quadrupole_coupling_size_MHz": 3.05, "highest_NQR_line_MHz": 0.838}, "O7": {"Vzz_1e21_V_per_m2": 1.4, "asymmetry": 0.84, "Vzz_axis": "along b", "isotope": "17O", "quadrupole_coupling_size_MHz": 0.866, "highest_NQR_line_MHz": 0.235}, "O8": {"Vzz_1e21_V_per_m2": -1.67, "asymmetry": 0.41, "Vzz_axis": "at 21° to its shortest bond (to Mo)", "isotope": "17O", "quadrupole_coupling_size_MHz": 1.03, "highest_NQR_line_MHz": 0.301}, "O9": {"Vzz_1e21_V_per_m2": -5.22, "asymmetry": 0.25, "Vzz_axis": "at 85° to its shortest bond (to Mo)", "isotope": "17O", "quadrupole_coupling_size_MHz": 3.23, "highest_NQR_line_MHz": 0.959}, "O10": {"Vzz_1e21_V_per_m2": 10.0, "asymmetry": 0.41, "Vzz_axis": "towards a neighbouring P", "isotope": "17O", "quadrupole_coupling_size_MHz": 6.22, "highest_NQR_line_MHz": 1.81}, "O11": {"Vzz_1e21_V_per_m2": 9.76, "asymmetry": 0.25, "Vzz_axis": "towards a neighbouring P", "isotope": "17O", "quadrupole_coupling_size_MHz": 6.04, "highest_NQR_line_MHz": 1.79}}}, "structure": {"cell": {"a": 8.408, "b": 6.447, "c": 10.673, "beta": 112.71}, "sites": [["Pb", "2e", -0.0002, 0.25, 0.2376], ["Mo", "2e", 0.3367, 0.25, 0.8765], ["Mo", "2e", 0.7452, 0.25, 0.512], ["Mo", "2e", 0.7596, 0.25, 0.8324], ["P", "2e", 0.3453, 0.25, 0.5629], ["P", "2e", 0.3781, 0.25, 0.1993], ["O", "2e", 0.2746, 0.25, 0.6749], ["O", "2e", 0.4384, 0.25, 0.0808], ["O", "2e", 0.533, 0.25, 0.3329], ["O", "2e", 0.5426, 0.25, 0.6193], ["O", "2e", 0.5583, 0.25, 0.8856], ["O", "2e", 0.8693, 0.25, 0.7033], ["O", "2e", 0.8943, 0.25, 0.4427], ["O", "2e", 0.9266, 0.25, 0.9853], ["O", "4f", 0.219, 0.0255, 0.8644], ["O", "4f", 0.2595, 0.0635, 0.1904], ["O", "4f", 0.2717, 0.062, 0.4695]], "relaxed_in": "r²SCAN+U (U = 2.7 eV on Mo)", "starting_structure": "a calculated one from the Materials Project"}, "ground_state": {"method": "r²SCAN+U", "program": "dft", "energy_above_hull_meV_per_atom": 5, "magnetic_order": "ferrimagnetic"}, "notes_on_the_results": {"notes": ["By Löwdin's projections, O1's p orbital along the axis of Vzz holds 1.53 electrons, and the two across it 1.78 each on average; O2's p orbital along the axis of Vzz holds 1.53 electrons, and the two across it 1.77 each on average; O3's p orbital along the axis of Vzz holds 1.54 electrons, and the two across it 1.80 each on average. These counts move charge from anions to cations, so they compare only between sites with like neighbours, and to about 0.03 electron. In our tests such counts followed large changes of a gradient, but not always those of about 10%.", "Where the asymmetry is near 1, Vzz's sign and axis say little.", "The remaining notes are on the crystal's structure and ground state.", "Its opposed Mo moments are equal, as in an antiferromagnet, and it counts as ferrimagnetic only because no symmetry relates their sites.", "The electrons with a U may settle in several states, and this is the lowest that a search found in this cell.", "A U works against bonds between atoms of Mo or W, and favours moments in their place. In this crystal, atoms of Mo or W have moments, and their polyhedra share edges or faces. Not all such neighbours really bond. But if these do, their moments, their couplings and the gap may be false, and a form with shorter bonds may be more stable. An oxide may also seem much more stable than it is: of 36 with such moments, the U lowered the energy above the hull in 28, and by over 100 meV per atom in 11."]}, "run_times": {"this_property": ["r²SCAN+U single point with electric field gradients (40 atoms, 72 k-points, spin-polarised): 4.8 min on 16 vCPUs (Intel Xeon).", "r²SCAN+U single point (40 atoms, 72 k-points, spin-polarised): 60 s on 16 vCPUs (AMD EPYC).", "Together these used 92 vCPU-minutes."]}}